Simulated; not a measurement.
{"formula": "KBaYSi2O7", "space_group": "P2_1/c", "property": "point defect", "of": {"defect": "Sr on K's site"}, "method": {"name": "HSE06 supercell at one k-point, with the atoms held where r²SCAN left them after a search in PBEsol, and corrected for its size", "program": "VASP 6.6.1, with our DFT code for the band gap and the permittivities, and pydefect 0.10.1 for the correction"}, "notes": ["Charges from +1 to −1 were calculated, in a supercell of 96 atoms whose images lie 11.3 Å apart. There, at one mean-value k-point, away from Γ, VASP relaxed eleven defect structures with PBEsol, and then, with r²SCAN, the best at each charge that the defect held. A relaxation stops, often at its first step in the second functional, once it is predicted to gain under 4 meV more in the first or 8 meV in the second, and that gain is counted. One that runs out of steps may have up to 50 meV left. The size correction (after Kumagai and Oba) uses a static permittivity of 9.0 to 11.9 by axis.", "Only the nearest neighbours are listed, so longer bonds may be left out.", "The remaining notes are on the crystal's structure and ground state.", "The gap in r²SCAN is typically 20 to 30% too narrow, by our tests."], "caution": "Some of these results are doubtful; see the notes after them.", "values": {"host_band_gap_eV": 6.49, "stable_charges": [1, 0], "further_charges_may_be_stable": true, "transition_levels": [{"charges": "+1/0", "above_valence_band_eV": null, "below_conduction_band_eV": null}]}, "structure": {"cell": {"a": 9.78, "b": 5.729, "c": 14.237, "beta": 117.01}, "sites": [["K", "4e", 0.0041, 0.2347, 0.1351], ["Ba", "4e", 0.4648, 0.2309, 0.328], ["Y", "4e", 0.2612, 0.2406, 0.5218], ["Si", "4e", 0.171, 0.7447, 0.1464], ["Si", "4e", 0.3265, 0.7287, 0.3786], ["O", "4e", 0.0088, 0.2404, 0.4361], ["O", "4e", 0.1777, 0.7029, 0.7638], ["O", "4e", 0.2577, 0.0013, 0.6513], ["O", "4e", 0.2639, 0.5395, 0.6271], ["O", "4e", 0.2998, 0.0347, 0.9083], ["O", "4e", 0.3239, 0.5807, 0.9612], ["O", "4e", 0.4798, 0.7431, 0.3613]], "relaxed_in": "r²SCAN", "starting_structure": "a measured one from the Crystallography Open Database"}, "ground_state": {"method": "r²SCAN", "program": "our DFT code", "energy_above_hull_meV_per_atom": 0, "magnetic_order": "none"}, "notes_on_the_results": {"notes": ["VASP then ran HSE06 on three of the defect's structures and on the perfect cell, with the atoms held. Those are the states that were stable in r²SCAN or might become so, and the hybrid hasn't tested any other charge. The valence-band top is the perfect cell's highest level, moved by r²SCAN's step from its k-point to the true top, and the gap of 6.5 eV is HSE06's by our DFT code.", "As the Fermi level rises through the gap, the defect's charge goes from +1 to 0. (+1/0) isn't settled: at a charge of 0, the study in r²SCAN, with self-interaction taken out, traps its electron, and the hybrid binds it less than that study does, and by under 0.6 eV if at all, on a structure from that study. It isn't known whether the defect can turn negative.", "Counting from the valence-band top, the study from r²SCAN's energies, in the same gap, has (+1/0) at 5.69 eV. That study's energy at a charge of 0 isn't plain r²SCAN's, whose self-interaction tends to spread a carrier. The trapped electron's energy is taken from its orbital, as calculated in the same structure without that carrier. Not all of that study's levels are settled.", "At a charge of +1, it has 9 O at 2.53 to 3.24 Å and 3 Si at 3.12 to 3.25 Å, where K had 9 O at 2.77 to 3.15 Å and 3 Si at 3.15 to 3.32 Å, and lies 0.3 Å off the site.", "With self-interaction taken out, the study in r²SCAN traps an electron 0.80 eV from the conduction-band bottom, at a charge of 0. Methods can differ by half an eV or more on such a carrier, even on one structure.", "At a charge of −1 the extra electrons spread widely from each of the search's usual starting structures that settled in PBEsol, whose conduction band lies too low. So four distorted starting structures were relaxed again at a k-point where that band lies 0.51 eV higher. The lowest structure that kept those electrons localised gave no such state back at the usual k-point, with its atoms held. A DX centre isn't ruled out.", "These further numbers aren't settled. A state at a charge of 0 isn't counted, since a carrier is bound less than in r²SCAN with its self-interaction taken out. If it is counted, then by HSE06's own states, at +1 and 0, (+1/0) lies 0.44 eV below the conduction-band bottom.", "No starting structure put a second electron into the first one's distortion, so a state with two may lie lower than any here, which would deepen its level or add one.", "HSE06 often makes so wide a gap too narrow, by a few tenths of an eV or, in the widest, by over 2 eV, so levels may lie further from one edge or both than is given, and one just inside the true gap may be missed."], "on_the_method": {"known_error": "Twenty donors' levels were 0.13 eV from measured ones on average, but the eight deeper than 0.1 eV were 0.3 off and the worst 1.2."}}, "run_times": {"this_property": ["Our DFT code, r²SCAN single point (48 atoms, 18 k-points): 10 s on 16 vCPUs (AMD EPYC).", "Our DFT code, HSE06 single point (48 atoms, 8 k-points): 2.5 min on 32 vCPUs (AMD EPYC).", "Our DFT code, r²SCAN single point with band energies (48 atoms, 30 k-points, bands at 4 k-points): 16 s on 16 vCPUs (AMD EPYC).", "Our DFT code, r²SCAN DFPT Γ-point phonons, permittivity and Born charges with their ground state (48 atoms, 18 k-points, further k-points of its own for the field's response): 2.6 min on 16 vCPUs (AMD EPYC).", "pydefect, finite-size charge corrections, 20 runs: 2 to 4 s each on 4 vCPUs, summing to 55 s.", "Its runs, timed or not, include those on the perfect crystal, and the semilocal search for the defect's structures."]}}